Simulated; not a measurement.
{"formula": "Ca3Gd4O9", "space_group": "R3", "property": "vacancy", "of": {"defect": "O vacancy", "site": ["O", "9b", 0.0436, 0.7079, 0.485], "charge": 0}, "method": {"name": "r²SCAN supercell, relaxed in a fixed cell", "program": "dft", "known_error": "In 25 pure metals the vacancy's energy was 0.3 eV from the measured one on average and up to 1.1 eV off, and O's in twelve oxides 0.8 eV and up to 1.9; no alloy or metallic compound was checked, and of magnetic compounds only two oxides, whose O vacancies were 0.3 and 0.9 eV too high."}, "notes": ["It is in an antiferromagnetic supercell of 96 atoms that repeats every 10.1 Å.", "In the compound the chemical potential of O is at most its element's, and wherever it is lower, the vacancy costs less by as much.", "Only the neutral defect was calculated, though in a crystal with a gap a charged one may cost less.", "An element's sites are numbered in the order in which the structure lists them.", "The remaining notes are on the crystal's structure and ground state.", "The gap in r²SCAN is typically 20 to 30% too narrow, by our tests.", "r²SCAN can choose the wrong magnetic order, or give one to a crystal that really has none."], "caution": "Some of these results are doubtful; see the notes after them.", "structure": {"cell": {"a": 5.839, "c": 25.449}, "sites": [["Ca", "3a", 0, 0, 0], ["Ca", "3a", 0, 0, 0.1812], ["Ca", "3a", 0, 0, 0.5652], ["Gd", "3a", 0, 0, 0.3083], ["Gd", "3a", 0, 0, 0.4352], ["Gd", "3a", 0, 0, 0.7425], ["Gd", "3a", 0, 0, 0.8732], ["O", "9b", 0.023, 0.6506, 0.0372], ["O", "9b", 0.0411, 0.3372, 0.9236], ["O", "9b", 0.0436, 0.7079, 0.485]], "relaxed_in": "r²SCAN", "starting_structure": "a guess, made by putting other elements into a known structure and scaling its cell"}, "values": {"formation_energy_with_its_atom_put_in_its_element_eV": 6.35, "the_same_with_no_atom_moved_eV": 6.74, "element_as": "O₂ molecules", "change_of_net_moment_muB": 0.0}, "ground_state": {"method": "r²SCAN", "program": "dft", "energy_above_hull_meV_per_atom": 143, "magnetic_order": "antiferromagnetic", "kind_of_order_is_decided_in_this_method": false}, "notes_on_the_results": {"notes": ["Another defect let the crystal relax to a form that is 2 meV per atom lower, so the crystal is unstable at 0 K, and these numbers are for the undistorted form.", "Of the sites that DFT relaxed, the cheapest is O3.", "Relaxing moves the nearest atoms: 3 Gd by between 0.09 Å inwards and 0.05 Å outwards; 1 Ca by 0.16 Å outwards. The distances that shorten by 0.4 Å or more, to under 3.6 Å, are 1 Ca–Gd from 4.51 to 3.21 Å, 1 Ca–Gd from 3.89 to 3.47 Å, 3 Ca–Ca from 4.25 to 3.54 Å and 3 Ca–O from 4.05 to 2.70 Å. One further Ca atom moves by 1.5 Å.", "The crystal's gap in r²SCAN is 3.89 eV, and the vacancy leaves 2.0 electrons in it, about 2.9 eV above the valence band.", "One O lies 9.1 Å away, about as far as the supercell reaches, yet its bond to one Gd, which is 6.8 Å from the defect, goes from 2.66 to 2.48 Å. So the distortion may be that of the defect and its copies together, and a lone one's may differ. A learned potential (PET-OMat) gave DFT its first guesses, and found no other low minimum by pushing the atoms around this vacancy. From the undistorted crystal, DFT reached the same energy. Also relaxed: O1, 0.28 eV higher (its largest move is Ca's 0.16 Å and its highest filled level lies about 2.8 eV above the valence band); O2, 0.45 eV higher (its largest move is O's 0.16 Å and its highest filled level lies about 2.9 eV above the valence band).", "The remaining notes are on the crystal's structure and ground state.", "The crystal's relaxation moved far from the starting structure.", "The magnetic order is undecided, since the lowest states are too close to rank with confidence.", "The gap depends on the order: in r²SCAN and on the same k-points, another state, with a net moment of 14.0 μB per formula unit, has a gap that is 0.17 eV narrower."]}, "run_times": {"this_property": ["The learned potential PET-OMat, relaxations of a supercell with a vacancy (95 atoms, 3 defect positions): 62 s on 16 vCPUs (Intel Xeon).", "r²SCAN relaxation in a fixed cell, 5 runs (4 k-points, spin-polarised): from 2.6 min (95 atoms, 8 steps) to 5.8 min (95 atoms, 10 steps) on 16 vCPUs (Intel Xeon), summing to 21 min.", "r²SCAN single point, 5 runs (spin-polarised): from 24 s (32 atoms, 36 k-points) to 5.3 min (95 atoms, 12 k-points) on 16 vCPUs, summing to 9.9 min.", "r²SCAN single point (32 atoms, 12 k-points, spin-polarised): 69 s on 4 vCPUs (Intel Xeon).", "Together these used 8.7 vCPU-hours.", "Its runs, timed or not, include those on the perfect crystal, but not any shared ones behind its element's energy."]}}